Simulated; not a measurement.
{"formula": "Li2EuGeS4", "space_group": "I-42m", "property": "refractive index and optical absorption", "method": {"name": "r²SCAN by independent particles, moved to HSE06's gap, without excitons, local fields, phonons or spin–orbit coupling", "program": "dft", "known_error": "We have no test on magnets, and in our tests on 54 other crystals with direct gaps over 1.2 eV, it missed the refractive index measured below the gap by 3% on average."}, "notes": ["The onsets share the error of HSE06's gap. In our tests on three rock-salt chalcogenides of divalent europium, HSE06's gap was 1 to 1.5 eV narrower than the measured one, and we have no test on its other compounds.", "The remaining notes are on the crystal's structure and ground state.", "r²SCAN can make the volume of a compound of divalent Eu 5% too small.", "r²SCAN puts europium's filled 4f states too high, so the real gap may be much wider than r²SCAN's.", "r²SCAN can choose the wrong magnetic order, or give one to a crystal that really has none."], "caution": "Some of these results are doubtful; see the notes after them.", "structure": {"cell": {"a": 6.539, "c": 7.691}, "sites": [["Li", "4d", 0, 0.5, 0.25], ["Eu", "2a", 0, 0, 0], ["Ge", "2b", 0, 0, 0.5], ["S", "8i", 0.1973, 0.1973, 0.336]], "relaxed_in": "r²SCAN", "starting_structure": "a measured one from the Crystallography Open Database"}, "values": {"refractive_index_at_long_wavelengths": 2.18, "electronic_permittivity": 4.74, "refractive_index_at_589_nm": 2.32, "refractive_index_at_589_nm_by_polarisation": {"across c": 2.33, "along c": 2.29}, "birefringence_at_long_wavelengths": 0.03, "birefringence_at_589_nm": 0.045, "abbe_number": null, "onset_of_direct_absorption_at_1_per_μm_eV": 2.23, "onset_above_band_gap_eV": 0.1, "onset_of_direct_absorption_at_10_per_μm_eV": 3.01, "direct_absorption_at_589_nm_per_μm": 0, "efficiency_of_an_ideal_solar_cell_0.5_μm_thick_by_direct_absorption_percent": 16.2}, "measured": ["The measured optical gap is 2.54 eV, reported as an indirect gap, at an unstated temperature, taken here to be of the form with space group I-42m (Aitken et al., Chemistry of Materials, 2001).", "A measured optical gap includes the effect of vibrations, which usually narrow it, by as much as 1 eV in the widest gaps. The exciton's binding lowers it too, and only some calculations include that. It can lie above a calculated one where the gap is indirect or forbidden, or where it is read from a Tauc plot, which depends on the kind of transition that is assumed."], "ground_state": {"method": "r²SCAN", "program": "dft", "energy_above_hull_meV_per_atom": 0, "magnetic_order": "antiferromagnetic", "kind_of_order_is_decided_in_this_method": false}, "notes_on_the_results": {"notes": ["Every transition is moved up by 1.79 eV, which makes the least direct gap 2.19 eV, as in HSE06. The band gap in HSE06 is 2.13 eV, and without phonons nothing is absorbed between the two.", "The transition across r²SCAN's least direct gap is weak: its Kane energy 2|p|²/m is 0.07 eV, as a mean over polarisations (0.06 across c and 0.08 along c). That is summed over the 6 transitions within about 0.03 eV of the lowest. No transition at that point up to 3.0 eV higher has a mean Kane energy of 1 eV.", "The polarisations' onsets lie close together: their spread, from where one reaches 1 per μm to where all do, is 0.01 eV.", "Up to 9 eV, the mean ε₂, smoothed, has peaks of 2.1 at 3.1 eV, 0.88 at 3.8 eV, 0.77 at 4.6 eV and 11 at 8.2 eV.", "The mean index rises by 0.0677 from 656 to 486 nm, for an Abbe number of 19.5, which doesn't count, since the crystal absorbs at or near those wavelengths.", "Sunlight (AM1.5G) offers 11.9 mA/cm² above the band gap of 2.13 eV, of which a film 500 nm thick on a mirror, with no reflection at its front, absorbs 9.7 by direct transitions. With only the radiative loss of a perfect absorber with that gap, a film's efficiency would be 16.2%. That is as uncertain as the absorption near the edge.", "The shift exceeds the gap that it corrects, so the strength of the absorption near the edge is uncertain. Where that absorption is strong, the index is uncertain too, even at long wavelengths. In a magnet one shift for all transitions is crude, and those within an ion's own shell, which colour many such crystals, are missing. r²SCAN misplaces the f levels of Eu, so the transitions from or to them are unreliable.", "The remaining notes are on the crystal's structure and ground state.", "The magnetic order is undecided, since the lowest states are too close to rank with confidence."]}, "run_times": {"this_property": ["HSE06 single point (16 atoms, 32 k-points, spin-polarised): 16 s on 16 vCPUs (AMD EPYC).", "r²SCAN single point with independent-particle optics, 2 runs (16 atoms, 108 k-points, spin-polarised): 41 s (1 k-point for the optics, 44 empty bands) and 11 min (87 empty bands) on 4 vCPUs (AMD EPYC).", "Together these used 52 vCPU-minutes."]}}